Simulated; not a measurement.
{"formula": "Tl2Zn(SO4)2·6H2O", "space_group": "P2_1/c", "property": "band gap under pressure", "method": {"name": "r²SCAN, from cells of slightly less and more volume with the shape and atoms relaxed, at 0 K", "program": "dft", "known_error": "In our tests of r²SCAN on nine mostly stiff crystals without moments, the gap's dE/d ln V was on average 1.0 eV from the measured one and its dE/dP 7 meV per GPa, though a soft crystal's error per GPa can be many times that."}, "notes": ["The slopes leave out spin–orbit coupling, which can change them.", "The remaining notes are on the crystal's structure and ground state.", "The gap in r²SCAN is typically 20 to 30% too narrow, by our tests.", "With spin–orbit coupling a gap in r²SCAN is usually too narrow, so it needn't be nearer the real one than the gap without."], "caution": "Some of these results are doubtful; see the notes after them.", "structure": {"cell": {"a": 6.227, "b": 12.331, "c": 9.133, "beta": 105.96}, "sites": [["Tl", "4e", 0.3492, 0.1498, 0.6334], ["Zn", "2a", 0, 0, 0], ["H", "4e", 0.0048, 0.6886, 0.6472], ["H", "4e", 0.0711, 0.5982, 0.7729], ["H", "4e", 0.0917, 0.1253, 0.2483], ["H", "4e", 0.3209, 0.0925, 0.216], ["H", "4e", 0.3219, 0.6441, 0.5254], ["H", "4e", 0.3392, 0.5585, 0.4036], ["S", "4e", 0.2661, 0.6345, 0.0929], ["O", "4e", 0.0274, 0.1136, 0.8295], ["O", "4e", 0.0526, 0.6734, 0.1179], ["O", "4e", 0.1646, 0.1122, 0.1677], ["O", "4e", 0.2226, 0.5673, 0.9539], ["O", "4e", 0.3002, 0.5666, 0.4999], ["O", "4e", 0.3889, 0.5671, 0.225], ["O", "4e", 0.4077, 0.7289, 0.0805]], "relaxed_in": "r²SCAN", "starting_structure": "a calculated one from the Materials Project"}, "values": {"gap_slope_with_pressure_meV_per_GPa": null, "gap_slope_with_log_volume_eV": null, "least_direct_gap_slope_with_log_volume_eV": null, "hydrostatic_bulk_modulus_GPa": 28.4}, "ground_state": {"method": "r²SCAN", "program": "dft", "energy_above_hull_meV_per_atom": 0, "band_gap_eV": 5.13, "band_gap_with_spin_orbit_eV": 4.84, "magnetic_order": "none"}, "notes_on_the_results": {"notes": ["With 2% less and more volume (steps of 0.02 in ln V), and the shape and atoms relaxed, the pressure changes by +0.60 and −0.53 GPa, which is a bulk modulus of 28.4 GPa. Each 1% of volume changes a by 0.38%, b by 0.30% and c by 0.27%, and the angles too.", "The r²SCAN gap changes by −21 meV when squeezed and by +10 meV when stretched. Those make no single slope. The squeezed side alone gives a dE/d ln V of 1.03 eV and the stretched side 0.49, and neither counts as a result.", "The least direct gap changes by −22 meV when squeezed and by +11 meV when stretched. Those make no single slope. The squeezed side alone gives a dE/d ln V of 1.11 eV and the stretched side 0.54, and neither counts as a result.", "The remaining notes are on the crystal's structure and ground state.", "The ground state's band edges weren't searched for again with spin–orbit coupling, so its gap with that may be too wide."]}, "run_times": {"this_property": ["r²SCAN relaxation in a fixed cell, 9 runs (62 atoms, 60 k-points): from 19 s (1 step) to 85 s (6 steps) on 16 vCPUs, summing to 8.1 min.", "r²SCAN single point with band energies, 3 runs (62 atoms): from 16 s (20 k-points, bands at 35 k-points) to 17 s (12 k-points, bands at 35 k-points) on 16 vCPUs (AMD EPYC), summing to 49 s.", "Together these used 2.4 vCPU-hours."]}}